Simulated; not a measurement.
{"formula": "Co4NiRhIr2", "space_group": "P4/mmm", "property": "orbital make-up of the electronic states", "method": {"name": "r²SCAN, with Löwdin's projections of the states", "program": "our DFT code", "known_error": "In our tests on 61 crystals, our DFT code and VASP agreed within 0.05 eV on a centre and 1 point on a share nine times in ten, but another choice of orbitals often changes a share by 10 to 60% of itself, and typically moves a centre by 0.1 eV, or by 0.3 for an early metal's d and 0.7 for a metal's p."}, "notes": ["Our DFT code projects the states on free atoms' orbitals, made orthogonal by Löwdin's method, and our own script averages over energy, so counts and shares are approximate.", "A shell's centre is the mean energy of the middle 80% of its filled states, over all its element's atoms, and its marks are the means around their 10% and 90% points. Its count includes its share of the bonds, so a formally empty shell has one too.", "Energies are from the Fermi level, and states are counted down to −12 eV. A shell may have gaps between its marks, so its centre is a mean and needn't be a level. Weight in a distant band can pull a mark far out, and the centre too.", "Densities of states are of both spins, and are converged to about 5%, except beside narrow peaks and in dips. Those at the Fermi level are averaged over about 0.1 eV, so beside a steep edge they take in its tail.", "The rest of the states lies in shells that aren't named, such as most elements' outer s, or in no orbital, as between the atoms. Most metals' empty p shells aren't projected on, so their neighbours' counts and shares take in part of that weight.", "These states are calculated without spin–orbit coupling, which would split Ir 5d.", "The remaining notes are on the crystal's structure and ground state.", "r²SCAN puts the magnetic metals Cr, Fe and Co too low in energy beside many of their compounds, so one that has been made can seem unstable, most of all where that element is among its competing phases.", "The magnetic orders were compared without spin–orbit coupling, which is strong on Rh and Ir, and can change which is lowest.", "r²SCAN can give a metal moments that are too large, or that the real one lacks, and can choose the wrong order."], "structure": {"cell": {"a": 3.727, "c": 7.146}, "sites": [["Co", "4i", 0, 0.5, 0.2447], ["Ni", "1a", 0, 0, 0], ["Rh", "1d", 0.5, 0.5, 0.5], ["Ir", "1b", 0, 0, 0.5], ["Ir", "1c", 0.5, 0.5, 0]], "relaxed_in": "r²SCAN", "starting_structure": "a calculated one from the Alexandria database"}, "values": {"filled_shells": {"Co 3d": {"electrons_per_atom": 7.6, "centre_eV": -3.05, "lower_mark_eV": -5.2, "upper_mark_eV": -0.8}, "Ni 3d": {"electrons_per_atom": 8.8, "centre_eV": -2.14, "lower_mark_eV": -4.3, "upper_mark_eV": -0.7}, "Rh 4d": {"electrons_per_atom": 8.3, "centre_eV": -3.13, "lower_mark_eV": -5.8, "upper_mark_eV": -0.7}, "Ir 5d": {"electrons_per_atom": 8.1, "centre_eV": -3.32, "lower_mark_eV": -5.7, "upper_mark_eV": -0.7}}, "states_at_the_fermi_level_per_eV_per_atom": 0.78, "mean_states_per_eV_per_atom_in_ranges_from_the_fermi_level": {"−1.5 to 0 eV": 1.28, "−0.3 to 0 eV": 0.83, "0 to 0.3 eV": 0.88, "0 to 1.5 eV": 1.04}, "shares_at_the_fermi_level_percent": {"Co 3d": 52, "Ir 5d": 16, "Rh 4d": 11, "Ni 3d": 9, "the rest": 12}, "states_at_the_fermi_level_per_eV_per_atom_of_its_element": {"Co 3d": 0.81, "Ni 3d": 0.57, "Rh 4d": 0.69, "Ir 5d": 0.49}}, "ground_state": {"method": "r²SCAN", "program": "our DFT code", "energy_above_hull_meV_per_atom": 59, "magnetic_order": "ferromagnetic"}, "notes_on_the_results": {"notes": ["Within 1.5 eV of the Fermi level the density of states, per eV and atom and averaged over about 0.1 eV, is highest (1.54) at −0.60 eV. Within 1.5 eV of the Fermi level it is lowest (0.66) at the upper end of that range."]}, "run_times": {"this_property": ["Our DFT code, r²SCAN single point with density of states (8 atoms, 500 k-points, 2,916-point k-mesh for the density of states, spin-polarised): 35 s on 16 vCPUs (AMD EPYC)."]}}